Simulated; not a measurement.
{"formula": "MgAl7", "space_group": "Fm-3m", "property": "surface energy and work function", "of": {"face": "(1 1 0)", "terminations": ["4 Al, with MgAl3 at 1.43 Å beneath it as cut", "MgAl3, with 4 Al at 1.43 Å beneath it as cut"]}, "method": {"name": "r²SCAN on a slab", "program": "dft", "known_error": "In our r²SCAN tests, work functions were 0.2 eV too low on average and up to 0.7 (37 faces of 16 crystals), and five elements' mean surface energies within 21% of measurement; compounds' are untested."}, "notes": ["The surface stress is rough: in our test on one face of a metal, it went from 0.8 to 1.9 N/m with the mesh and the thickness.", "The cut breaks 38.8 Al–Al (2.86 Å) and 12.9 Mg–Al (2.86 Å) bonds per nm², for the two new faces together.", "The slab's two sides differ, so its energy and stress are their means, and any pair of numbers is in the order of the terminations.", "The slab is bare and stoichiometric. A learned potential (PET-OMat) chose its cut and starting positions, from which r²SCAN relaxed it, with its middle held. A reconstruction may have been missed, and no other thickness was tried."], "structure": {"cell": {"a": 8.095}, "sites": [["Mg", "4a", 0, 0, 0], ["Al", "4b", 0.5, 0.5, 0.5], ["Al", "24d", 0, 0.25, 0.25]], "relaxed_in": "r²SCAN", "starting_structure": "a calculated one from the Alexandria database", "slab": {"atoms": 32, "thickness_A": 11.4, "surface_cell": {"a": 5.72, "b": 8.1, "gamma": 90.0}}}, "values": {"mean_surface_energy_J_per_m2": 1.02, "work_function_eV": [4.18, 3.92], "mean_tensile_surface_stress_averaged_over_directions_N_per_m": 1.7, "outer_atoms_move_out_from_slab_middle_A": [{"Al": -0.05}, {"Mg": 0.2, "Al": -0.06}]}, "ground_state": {"method": "r²SCAN", "program": "dft", "energy_above_hull_meV_per_atom": 20, "magnetic_order": "none"}, "notes_on_the_results": {"notes": ["Another cut of this face gives 1.01 J/m²."]}, "run_times": {"this_property": ["The learned potential PET-OMat, first guess at the structure, which DFT may not use (8 atoms): 14 s on 4 vCPUs (AMD EPYC).", "The learned potential PET-OMat, screening and relaxations of candidate slabs, 3 runs (at most 112 atoms): from 31 s (1 face) to 92 s (7 faces) on 16 vCPUs (AMD EPYC), summing to 2.6 min.", "r²SCAN relaxation in a fixed cell, 4 runs (cell with vacuum, 4 steps): from 12 s (24 atoms, 49 k-points) to 40 s (32 atoms, 35 k-points) on 16 vCPUs (Intel Xeon), summing to 1.7 min.", "r²SCAN single point, 4 runs (cell with vacuum): from 14 s (24 atoms, 100 k-points) to 34 s (32 atoms, 70 k-points) on 16 vCPUs (Intel Xeon), summing to 93 s.", "r²SCAN single point, 3 runs (8 atoms): from 26 s (1,400 k-points) to 49 s (1,610 k-points) on 4 vCPUs (Intel Xeon), summing to 1.8 min.", "Together these used 1.7 vCPU-hours.", "These runs were for 4 cuts of its faces together."]}}